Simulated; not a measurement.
{"formula": "K2UO3S", "space_group": "Immm", "property": "effective masses", "method": {"name": "r²SCAN without spin–orbit coupling or phonons, as the bare bands' conductivity masses, averaged over each edge's carriers at 300 K", "program": "The DFT code and BoltzTraP2 26.3.1"}, "notes": ["A carrier's mass is the harmonic mean over directions.", "The distance to the next band is the least at one k-point, among the states within 0.1 eV of the edge.", "A density-of-states mass gives the effective density of states at 300 K, and can lie under the conductivity mass where a band isn't parabolic.", "Values are capped at 50 mₑ. A heavier mass is only rough, and the interpolation's noise can make it far too light.", "In reality an actinide's 5f bands are much changed by spin–orbit coupling and by correlation, which are left out, so the figures for any edge that is made of them are only a rough guide.", "Coordinates of k are in the reciprocal axes of the conventional cell.", "The remaining notes are on the crystal's structure and ground state.", "Where empty 5f levels set the gap, that in r²SCAN can be far narrower than a hybrid functional's, and we haven't tested it against measurement.", "With spin–orbit coupling a gap in r²SCAN is usually too narrow, so it needn't be nearer the real one than the gap without."], "caution": "Some of these results are doubtful; see the notes after them.", "values": {"electron_mass_mₑ": 32, "electron_masses_by_direction_mₑ": {"along a": 16, "along b": 31, "along c": "over 50"}, "electron_density_of_states_mass_mₑ": 28, "effective_density_of_conduction_states_at_300_K_per_cm3": 3.8e+21, "conduction_bottom_at": "zone-boundary point k = (0.5, 0.5, 0)", "distance_to_the_next_conduction_band_eV": 0.02, "hole_mass_mₑ": 4.9, "hole_masses_by_direction_mₑ": {"along b": 2.1, "along a": 8.3, "along c": 43}, "hole_density_of_states_mass_mₑ": 11, "effective_density_of_valence_states_at_300_K_per_cm3": 9e+20, "valence_top_at": "zone-boundary point k = (0.5, 0.5, 0)", "distance_to_the_next_valence_band_eV": 0.0}, "structure": {"cell": {"a": 4.303, "b": 5.443, "c": 13.32}, "sites": [["K", "4i", 0, 0, 0.3397], ["U", "2a", 0, 0, 0], ["O", "2b", 0, 0.5, 0.5], ["O", "4i", 0, 0, 0.1412], ["S", "2d", 0.5, 0, 0.5]], "relaxed_in": "r²SCAN", "starting_structure": "a calculated one from the Alexandria database"}, "ground_state": {"method": "r²SCAN", "program": "dft", "energy_above_hull_meV_per_atom": 106, "magnetic_order": "none"}, "notes_on_the_results": {"notes": ["Electrons, whose edge lies at the zone-boundary point k = (0.5, 0.5, 0): 16.2 mₑ along a, 30.7 along b and 27000 along c, with a harmonic mean of 31.8. Their density-of-states mass, with all bands and valleys, is 28.4 mₑ. At the edge's own wavevector, the next band lies 0.02 eV higher. Among the states within 0.1 eV of the edge, that vertical distance is no smaller."], "on_the_method": {"known_error": "We have no test on bands as narrow as its electrons' and holes', whose masses depend strongly on the functional, and whose real carriers often hop as small polarons."}}, "run_times": {"this_property": ["r²SCAN single point with band energies, 2 runs (7 atoms, 72 k-points): 9 s (bands at 1 k-point) and 22 s (bands at 65 k-points) on 4 vCPUs (Intel Xeon).", "r²SCAN single point with band energies, 4 runs (7 atoms, 72 k-points): from 4 s (bands at 320 k-points) to 13 s (bands at 279 k-points) on 16 vCPUs, summing to 30 s.", "BoltzTraP2, band interpolation and Boltzmann transport (7 atoms, 7 bands, 570 irreducible k-points): 7 s on 4 vCPUs (Intel Xeon).", "Together these used 11 vCPU-minutes."]}}